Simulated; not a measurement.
{"formula": "CeS2", "space_group": "Pnma", "property": "lattice thermal conductivity", "of": {"temperature_K": 300}, "method": {"name": "the phonons' Boltzmann equation with three-phonon, four-phonon and isotope scattering but none by electrons or spins, and wave-like tunnelling between branches, on forces from r²SCAN", "program": "The DFT code, phono3py 4.13 and FourPhonon 1.3, with our own scripts for the force constants", "known_error": "In our test of r²SCAN near 300 K on 44 crystals that are bonded in three dimensions, it lay typically 13% above single crystals' measured values and 50% above polycrystals', and one in ten was off by a factor of 2. None of those was a metal or a magnet, or held hydrogen."}, "notes": ["The conductivity is a mean over directions, for the perfect lattice as it is at 0 K, whether or not that survives to this temperature.", "The force constants were fitted to the forces in 58 randomly displaced supercells, without the long-range forces of Born charges, which need a gap.", "The forces are those of the ferromagnetic state that was calculated, at 0 K. Heat that the spins carry is left out, and so is their scattering of phonons. That scattering would lower the lattice's part, above all where the spins are disordered.", "In r²SCAN the crystal has no gap, or one of under 0.1 eV. Heat that electrons carry, which is most of a good metal's, is left out, and so is their scattering of phonons. In our test, InAs, InSb and black phosphorus, whose calculated gaps are under 0.1 eV, came within 13% of their measured conductivities. Cu, TiC and θ-TaN came within 15% of the lattice's part in published calculations that have that scattering, but W was 4 times as high. Al was about 2 to 3.5 times as high as published even without it. TiN, HfN, TaC and NbC, which were checked for their high values, were 4 to 9 times as high as published lattice parts.", "The strongest bonds set the cubic forces' share, which says little of a loosely held atom.", "The carriers' medians are weighted by the heat that each mode carries, and that of the free path needn't be the product of the other two. These medians follow whichever modes still carry the heat, so more scattering can raise them.", "Branches are counted from the lowest at each wavevector.", "The phonons' mesh has 273 wavevectors, and a listed mode's share of the heat is that of all its equivalent wavevectors together. The modes nearest Γ also stand for the longer waves that the mesh misses, so their shares, and those of the lowest frequencies, depend on the mesh.", "Tunnelling between branches is in the conductivity, and is left out of the shares of the heat and of the medians.", "An element's sites are numbered in the order in which the structure lists them.", "The heat capacity and the diffusivity too are the vibrations' alone.", "The supercells' electrons are smeared by 0.2 eV, which weakens any anomaly that comes from the Fermi surface.", "Wavevectors q are in the reciprocal axes of the conventional cell.", "The remaining notes are on the crystal's structure and ground state.", "r²SCAN leaves the 4f electron of trivalent Ce at the Fermi level, which can make an insulator a metal. A partly filled 4f shell has several states in r²SCAN, and a calculation can end in one that is up to 0.1 eV per atom above the lowest.", "r²SCAN can give a metal moments that are too large, or that the real one lacks, and can choose the wrong order."], "caution": "Some of these results are doubtful; see the notes after them.", "structure": {"cell": {"a": 8.08, "b": 16.289, "c": 4.106}, "sites": [["Ce", "8d", 0.1293, 0.1115, 0.2197], ["S", "4c", 0.1018, 0.25, 0.6612], ["S", "4c", 0.3937, 0.25, 0.1459], ["S", "8d", 0.1252, 0.5671, 0.241]], "relaxed_in": "r²SCAN", "starting_structure": "a calculated one from the Materials Project"}, "values": {"conductivity_W_per_m_K": 2.8, "conductivity_by_axis_W_per_m_K": {"a": 3.0, "b": 2.2, "c": 3.0}, "isotopically_pure_conductivity_W_per_m_K": 2.8, "conductivity_in_100_nm_grains_W_per_m_K": 2.1, "conductivity_by_axis_within_one_100_nm_grain_W_per_m_K": {"a": 2.2, "b": 1.5, "c": 2.4}, "frequency_below_which_heat_is_carried_in_100_nm_grains_cm-1": {"50%": 63, "90%": 135}, "percent_of_heat_by_the_lowest_three_branches_in_100_nm_grains": 40, "lattice_thermal_diffusivity_mm2_per_s": 1.6, "isochoric_heat_capacity_MJ_per_m3_K": 1.7, "heat_carriers": {"median_free_path_nm": 23, "median_speed_km_per_s": 2.5, "median_lifetime_ps": 8.7, "percent_of_heat_capacity_that_carries_half_the_heat": 1.2}, "frequency_below_which_heat_is_carried_cm-1": {"50%": 51, "90%": 125}, "percent_of_heat_by_frequency_cm-1": {"0 to 40": 33, "40 to 60": 24, "60 to 80": 15, "80 to 100": 9, "100 to 120": 6, "120 to 140": 5, "140 to 160": 1, "over 160": 5}, "percent_of_heat_by_branch": {"1": 17, "2": 18, "3": 13, "4": 6, "5": 12, "6": 3, "7 to 72": 31}, "modes_that_carry_the_most_heat": [{"branch": 3, "at": "q = (1/7, 0, 0)", "equivalent_wavevectors": 2, "frequency_cm-1": 29, "speed_km_per_s": 4.8, "lifetime_ps": 42, "percent_of_heat": 3.6}, {"branch": 5, "at": "q = (0, 1/3, 0)", "equivalent_wavevectors": 2, "frequency_cm-1": 36, "speed_km_per_s": 4.5, "lifetime_ps": 31, "percent_of_heat": 3.0}, {"branch": 3, "at": "q = (0, 0, 1/13)", "equivalent_wavevectors": 2, "frequency_cm-1": 29, "speed_km_per_s": 4.6, "lifetime_ps": 34, "percent_of_heat": 2.9}, {"branch": 5, "at": "q = (0, 1/3, 1/13)", "equivalent_wavevectors": 4, "frequency_cm-1": 44, "speed_km_per_s": 4.6, "lifetime_ps": 15, "percent_of_heat": 2.4}, {"branch": 1, "at": "q = (1/7, 1/3, 1/13)", "equivalent_wavevectors": 8, "frequency_cm-1": 29, "speed_km_per_s": 2.6, "lifetime_ps": 26, "percent_of_heat": 2.2}, {"branch": 2, "at": "q = (1/7, 0, 1/13)", "equivalent_wavevectors": 4, "frequency_cm-1": 23, "speed_km_per_s": 2.7, "lifetime_ps": 45, "percent_of_heat": 2.2}, {"branch": 2, "at": "q = (1/7, 1/3, 0)", "equivalent_wavevectors": 4, "frequency_cm-1": 28, "speed_km_per_s": 3.0, "lifetime_ps": 31, "percent_of_heat": 2.0}, {"branch": 5, "at": "q = (1/7, 1/3, 0)", "equivalent_wavevectors": 4, "frequency_cm-1": 43, "speed_km_per_s": 4.1, "lifetime_ps": 16, "percent_of_heat": 2.0}], "heat_capacity_weighted_anharmonic_linewidth_percent_of_frequency": 1.8, "cubic_forces_at_classical_thermal_displacements_percent_of_harmonic": 17, "four_phonon_percent_of_heat_carrying_phonons_scattering": 4, "tunnelling_percent_of_conductivity": 7}, "ground_state": {"method": "r²SCAN", "program": "dft", "energy_above_hull_meV_per_atom": 7, "magnetic_order": "ferromagnetic", "kind_of_order_is_decided_in_this_method": false}, "notes_on_the_results": {"notes": ["The conductivity would be 5% higher without four-phonon scattering, and unchanged in the relaxation-time approximation.", "Our own correction for the longest sound waves, which phono3py's mesh samples poorly, gives 12% of the conductivity.", "The grains' walls are taken to scatter every phonon. The conductivity in grains includes 0.19 W/(m K) of tunnelling, which was calculated again with the walls' scattering added to the modes' widths. The values by axis within one grain include tunnelling.", "Tunnelling isn't calculated again for the mean values without four-phonon scattering and with one isotope of each element, but is held at 0.18 W/(m K).", "By the fitted force constants, the lowest optical mode at Γ is 43 cm⁻¹, moving the atoms mostly along c, with 84% of its kinetic energy on Ce and 16% on S (15% on S3); and the lowest mode of the waves that double the cell, at q = (0, 1/2, 0), is 25 cm⁻¹, moving the atoms mostly along c, with 72% of its kinetic energy on Ce and 28% on S (15% on S3). Under 40 cm⁻¹ the fit can be off by tens of cm⁻¹, and can hide a weak instability. A mode can be low because its atoms are heavy, so these shares needn't show which atom is held most loosely.", "The fitted force constants give no imaginary phonon.", "Its stability wasn't tested further by a spectrum from frozen waves.", "The remaining notes are on the crystal's structure and ground state.", "The magnetic order is undecided, since the lowest states are too close to rank with confidence.", "The ground state's bands, in r²SCAN, touch or overlap only slightly, and that functional can close a real gap."]}, "run_times": {"this_property": ["Drawing of randomly displaced supercells: 1 s on 4 vCPUs (Intel Xeon).", "r²SCAN single point, 60 runs (spin-polarised): from 4.7 min (72 atoms, 18 k-points) to 51 min (120 atoms, 12 k-points) on 16 vCPUs, summing to 21 h.", "r²SCAN single point, 2 runs (spin-polarised): 10 min (96 atoms, 24 k-points) and 30 min (120 atoms, 18 k-points) on 32 vCPUs (Intel Xeon).", "phono3py and FourPhonon, phonon Boltzmann transport with three-phonon scattering and randomly sampled four-phonon processes, after a fit of force constants to given forces (24 atoms, 273 three-phonon q-points): 4.5 min on 16 vCPUs (AMD EPYC).", "Together these used 359 vCPU-hours."]}}